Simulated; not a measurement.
{"formula": "Sr2CaBN3", "space_group": "P4/mmm", "property": "vacancy", "of": {"defect": "N vacancy", "site": ["N", "1a", 0, 0, 0], "charge": 0}, "method": {"name": "r²SCAN supercell, relaxed in a fixed cell", "program": "dft", "known_error": "In 25 pure metals the vacancy's energy was 0.3 eV from the measured one on average and up to 1.1 eV off, and five vacancies other than O's in compounds with a gap were 0.2 to 1.1 eV too low; no alloy or metallic compound was checked, and of magnetic compounds only two oxides, whose O vacancies were 0.3 and 0.9 eV too high."}, "notes": ["It is in a supercell of 70 atoms that repeats every 11.8 Å.", "In the compound the chemical potential of N is at most its element's, and wherever it is lower, the vacancy costs less by as much.", "This functional tends to spread electrons that may really be localised, with a distortion and a deep level, and no starting structure was made to localise a single one.", "Only the neutral defect was calculated, though in a crystal with a gap a charged one may cost less.", "An element's sites are numbered in the order in which the structure lists them.", "The remaining notes are on the crystal's structure and ground state.", "The gap in r²SCAN is typically 20 to 30% too narrow, by our tests."], "caution": "Some of these results are doubtful; see the notes after them.", "values": {"formation_energy_with_its_atom_put_in_its_element_eV": 2.62, "the_same_with_no_atom_moved_eV": 3.42, "element_as": "N₂ molecules", "change_of_net_moment_muB": null}, "structure": {"cell": {"a": 3.716, "c": 8.379}, "sites": [["Sr", "2g", 0, 0, 0.2849], ["Ca", "1c", 0.5, 0.5, 0], ["B", "1d", 0.5, 0.5, 0.5], ["N", "1a", 0, 0, 0], ["N", "2h", 0.5, 0.5, 0.3392]], "relaxed_in": "r²SCAN", "starting_structure": "a calculated one, made by putting other elements into a structure from the Materials Project or the Crystallography Open Database and relaxing it with the learned potential PET-OMat"}, "ground_state": {"method": "r²SCAN", "program": "dft", "energy_above_hull_meV_per_atom": 18, "magnetic_order": "none"}, "notes_on_the_results": {"notes": ["Of the sites that DFT relaxed, the cheapest is N1.", "Relaxing moves the nearest atoms: 2 Sr by 0.05 Å inwards; 4 Ca by 0.22 Å outwards.", "It has no moment in this cell, where both spins share an odd number of electrons equally, though a lone vacancy would have at least one unpaired. The crystal's gap in r²SCAN is 1.24 eV, and the vacancy leaves 2.0 electrons in it, about 0.7 eV above the valence band, and 1.0 electrons in the conduction band or near it. Electrons or holes crowd the band of so small a cell, and an estimate of that, 0.55 eV, has been taken off the energy. Even so, the vacancy's energy can lie 0.5 eV from a lone one's.", "A learned potential (PET-OMat) gave DFT its first guess, and found no other low minimum by pushing the atoms around this vacancy. A further site was relaxed only with that potential, which puts N2 higher, though it can misrank them."]}, "run_times": {"this_property": ["The learned potential PET-OMat, relaxations of a supercell with a vacancy (69 atoms, 2 defect positions): 53 s on 16 vCPUs (Intel Xeon).", "r²SCAN relaxation in a fixed cell, 2 runs (2×2×2 k-mesh): 19 s (69 atoms, 6 steps) and 21 s (70 atoms, 5 steps) on 16 vCPUs (AMD EPYC).", "r²SCAN single point, 3 runs (69 atoms): from 14 s (16 k-points) to 25 s (2×2×2 k-mesh, spin-polarised) on 16 vCPUs (AMD EPYC), summing to 60 s.", "r²SCAN single point, 3 runs: from 5 s (7 atoms, 80 k-points) to 27 s (69 atoms, 2×2×2 k-mesh) on 4 vCPUs (AMD EPYC), summing to 38 s.", "Together these used 43 vCPU-minutes.", "Its runs, timed or not, include those on the perfect crystal, but not any shared ones behind its element's energy."]}}